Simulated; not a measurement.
{"material": "Y₅Si₃ on ZnO(0001)", "family": "contacts to zinc oxide and gallium oxide", "design": {"semiconductor": "ZnO", "face": "(0001)", "contact": "Y5Si3"}, "name": "Y₅Si₃ on ZnO(0001)", "semiconductor": "ZnO", "semiconductor_face": "(0001)", "contact": "Y5Si3", "contact_structure": "Mn₅Si₃ type", "contact_space_group": "P6_3/mcm", "spin": "none, so any magnetic order is left out", "terminating_element": null, "segregated_element": null, "method": "Periodic cells of alternating semiconductor and contact, each with two interfaces and its own orientation of the contact, which takes the strain. The learned potential PET-MAD chose each cell's endings and arrangement. Our DFT code then relaxed all but the semiconductor's middle in r²SCAN (PAW, 480 eV). A barrier joins r²SCAN's Fermi level to the bulk's HSE06 band edges through the electrostatic potential in that middle, with spin–orbit coupling in the valence edge. It is the named face's, and the interface energy is the mean of that face's and the opposite one's. The interface energy is against the bulk semiconductor and the strained contact, whose strain energy is the learned potential's, at the chemical potentials given, which are in the middle of any range that is left free, and against the pure element for any added atoms. That with no reservoir has each cell at the potentials that favour it least, of those that the two crystals allow. A relaxation has settled once its forces are under 0.12 eV/Å and the next step promises under 0.03 eV, or once they are under 0.35 eV/Å and two steps have gained under 0.03 eV.", "check_against_measurements": {"summary": "This method failed its comparison with measurements on such contacts. Against published electron barriers of 28 contacts on ZnO and β-Ga₂O₃, it was 0.57 eV off (root mean square), and 0.28 eV too low on average. The difference between two contacts was 0.75 eV off, which is worse than the 0.25 eV of predicting none, as it makes barriers vary with the metal far more than measured ones do. Compounds and interface energies are unchecked. That comparison came before the search was made to favour stoichiometric faces, and a rerun of most of its cases was still worse than predicting none. The calculated gaps of ZnO and β-Ga₂O₃ are only 2.50 and 4.19 eV, against a measured 3.35 (as quoted in Allen's thesis, University of Canterbury, 2008) and 4.88 (as quoted by Mock et al., Physical Review B 96, 245205, 2017), so hole barriers are probably too low. So these values are this method's, and aren't known to be a real contact's.", "properties": {}}, "notes": ["on this polar face the barrier is rough, as the potential's slope in the semiconductor's middle is followed in a straight line to the face", "every interface is clean and at 0 K; the search lets the outer 3 to 4 Å of each crystal mix, which for a reactive metal can take up most or all of the contact, as that may be only 11 Å thick", "the search is short and can miss the lowest arrangement, and the barriers have no image lowering or band bending", "the k-mesh is shifted to leave out the zone's centre, so states at a band's very edge aren't sampled; a negative barrier means that the Fermi level lies in the band, and its size is rough", "VASP supplied the band edges' small steps from the k-mesh to the true extrema, and the spin–orbit shift", "in choosing the cells, any more or less O than a stoichiometric face has was priced at whichever end of the semiconductor's range of chemical potentials favours it least", "the search could add or remove outer atoms, so the element that meets the contact needn't be the one that usually ends this face"], "caution": "Some of these results are doubtful; see the notes after them.", "electron_barrier_eV": -0.23, "hole_barrier_eV": 2.73, "hse06_band_gap_eV": 2.5, "interface_energy_J_per_m2": -4.5, "interface_energy_with_no_reservoir_J_per_m2": -2.7, "values_are": "means over the cells", "cells_without_a_result": 0, "barrier_standard_error_eV": 0.27, "barrier_standard_error_is": "from the 0.27 eV by which such a contact's cells usually scatter", "chemical_potentials_against_the_elements_eV": {"Zn": -1.64, "O": -1.64, "Y": -0.65, "Si": -1.08}, "cells": [{"contact_face": "(0001)", "contact_strains_percent": [1.3, 1.3], "area_angstrom2": 63.6, "formula": "O62Si13Y26Zn55", "electron_barrier_eV": -0.23, "hole_barrier_eV": 2.73, "interface_energy_J_per_m2": -4.5, "rough_electron_barrier_at_the_opposite_face_eV": 0.01, "depth_of_the_deepest_atom_whose_bonding_differs_from_the_bulks_angstrom": 5.4, "k_mesh": [4, 4, 1], "largest_force_eV_per_angstrom": 0.065, "relaxation_settled": true, "thickest_mixed_layer_angstrom": 9.6, "contact_atoms": 39, "contact_atoms_over_3.6_angstrom_from_the_semiconductors": 8, "structure_from_the_learned_potential": {"lattice_angstrom": [[-1.619, 8.415, 0.0], [-6.478, -5.61, 0.0], [1.179, 4.563, 37.81]], "species": ["O", "Y", "Y", "Si", "Si", "Si", "Y", "O", "Y", "Y", "Y", "Zn", "O", "O", "O", "O", "Zn", "O", "Zn", "Zn", "Zn", "Y", "Zn", "O", "O", "O", "O", "O", "O", "O", "Zn", "Zn", "Zn", "Zn", "Zn", "Zn", "Zn", "O", "O", "O", "O", "O", "O", "O", "Zn", "Zn", "Zn", "Zn", "Zn", "Zn", "Zn", "O", "O", "O", "O", "O", "O", "O", "Zn", "Zn", "Zn", "Zn", "Zn", "Zn", "Zn", "O", "O", "O", "O", "O", "O", "O", "Zn", "Zn", "Zn", "Zn", "Zn", "Zn", "Zn", "O", "O", "O", "O", "O", "O", "O", "Zn", "Zn", "Zn", "Zn", "Zn", "Zn", "Zn", "O", "O", "O", "O", "O", "O", "O", "Zn", "Zn", "Zn", "Zn", "Zn", "Zn", "Zn", "Zn", "Zn", "Zn", "Zn", "Zn", "O", "Zn", "Zn", "O", "Y", "O", "O", "Y", "O", "Y", "O", "O", "Y", "O", "Y", "Y", "O", "O", "O", "O", "Si", "Y", "Y", "Y", "Si", "Si", "Si", "Y", "Y", "Y", "Y", "Si", "Si", "Y", "Si", "O", "Y", "Y", "Si", "Y", "Y", "Si", "Y", "Si"], "cartesian_positions_angstrom": [[-4.348, -2.547, -16.504], [-7.809, 1.359, -15.302], [-2.587, 2.164, -15.183], [-5.116, 1.059, -14.391], [-2.832, 4.864, -14.069], [-0.382, 0.979, -13.9], [-5.58, 4.003, -13.301], [-4.486, -2.264, -13.124], [-2.85, -0.898, -12.89], [-6.481, -1.59, -12.882], [-7.514, 1.76, -11.757], [-3.098, 4.67, -11.678], [-3.068, 6.682, -11.48], [-5.561, 2.858, -11.376], [-6.39, -0.082, -11.089], [-3.572, -0.165, -10.884], [-4.813, -1.603, -10.185], [-0.18, 0.315, -10.316], [-5.015, 4.692, -10.118], [-1.37, 4.205, -10.064], [-6.329, -3.5, -10.066], [-4.82, 1.369, -9.924], [-1.869, -0.531, -9.942], [-4.85, -0.836, -8.293], [-3.35, 1.85, -8.248], [-6.331, 1.816, -8.255], [-1.607, 4.635, -8.173], [-4.894, 4.659, -8.131], [-1.646, -0.94, -8.073], [-6.479, -3.677, -8.043], [-7.997, 2.79, -7.688], [-3.23, 5.582, -7.547], [-1.71, 2.734, -7.523], [-4.866, -2.731, -7.476], [-6.514, -0.009, -7.501], [-3.243, 0.013, -7.429], [-4.878, 2.859, -7.362], [-4.855, -2.778, -5.531], [-6.486, -0.002, -5.554], [-3.24, -0.001, -5.504], [-4.865, 2.817, -5.457], [0.021, -0.009, -5.641], [-1.639, 2.791, -5.557], [-3.229, 5.607, -5.572], [-6.481, -3.769, -4.932], [-1.628, 4.655, -4.901], [-4.874, -0.922, -4.876], [-6.515, 1.867, -4.89], [-1.576, -0.934, -4.921], [-3.234, 1.869, -4.87], [-4.85, 4.717, -4.882], [-6.478, -3.74, -2.929], [-1.619, 4.675, -2.929], [-4.858, -0.935, -2.929], [-6.478, 1.87, -2.929], [-1.619, -0.935, -2.929], [-3.239, 1.87, -2.929], [-4.858, 4.675, -2.929], [-4.858, -2.805, -2.296], [-6.478, 0.0, -2.296], [-3.239, 0.0, -2.296], [-4.858, 2.805, -2.296], [0.0, 0.0, -2.296], [-1.619, 2.805, -2.296], [-3.239, 5.61, -2.296], [-4.858, -2.805, -0.316], [-6.478, 0.0, -0.316], [-3.239, 0.0, -0.316], [-4.858, 2.805, -0.316], [0.0, 0.0, -0.316], [-1.619, 2.805, -0.316], [-3.239, 5.61, -0.316], [-6.478, -3.74, 0.316], [-1.619, 4.675, 0.316], [-4.858, -0.935, 0.316], [-6.478, 1.87, 0.316], [-1.619, -0.935, 0.316], [-3.239, 1.87, 0.316], [-4.858, 4.675, 0.316], [-6.478, -3.74, 2.296], [-1.619, 4.675, 2.296], [-4.858, -0.935, 2.296], [-6.478, 1.87, 2.296], [-1.619, -0.935, 2.296], [-3.239, 1.87, 2.296], [-4.858, 4.675, 2.296], [-4.858, -2.805, 2.929], [-6.478, 0.0, 2.929], [-3.239, 0.0, 2.929], [-4.858, 2.805, 2.929], [0.0, 0.0, 2.929], [-1.619, 2.805, 2.929], [-3.239, 5.61, 2.929], [-4.844, -2.75, 4.916], [-6.482, -0.006, 5.004], [-3.2, -0.02, 4.927], [-4.828, 2.829, 4.874], [-0.02, 0.011, 4.956], [-1.656, 2.789, 4.896], [-3.257, 5.531, 4.911], [-6.448, -3.657, 5.499], [-1.661, 4.622, 5.655], [-4.794, -0.923, 5.624], [-6.428, 1.896, 5.375], [-1.672, -1.043, 5.599], [-3.254, 1.868, 5.692], [-4.873, 4.682, 5.728], [-0.535, 0.326, 7.406], [-4.374, -4.714, 7.652], [-4.265, 1.276, 7.859], [-2.545, 6.177, 7.785], [-7.676, -2.783, 7.705], [-4.776, -0.806, 7.699], [-6.705, -0.452, 7.804], [-7.001, 1.76, 8.872], [-3.794, 1.452, 9.731], [-3.826, -2.035, 9.278], [-3.354, 5.728, 9.539], [-5.75, 4.236, 9.697], [-1.736, 0.969, 10.075], [-7.915, -2.495, 9.862], [-3.678, 3.564, 10.153], [-7.987, 2.495, 10.43], [-2.856, -0.804, 11.024], [-2.551, 6.539, 11.588], [-4.896, -2.267, 11.45], [-6.739, 3.838, 11.622], [-7.143, -1.78, 11.854], [-6.954, 0.4, 12.019], [-2.832, 4.422, 12.001], [-7.284, -4.068, 12.128], [-4.974, 2.856, 12.43], [-3.958, -1.053, 12.292], [-5.549, 0.98, 13.43], [-3.813, 4.084, 13.942], [-1.208, 1.188, 14.216], [-2.619, -1.422, 14.298], [-6.673, 3.177, 15.065], [-7.47, -1.659, 14.785], [-8.216, 0.834, 15.882], [-4.949, -2.478, 15.793], [-1.722, 3.284, 17.566], [-5.26, 2.619, 17.614], [-3.933, 5.34, 17.612], [-6.452, -4.834, 17.102], [-2.925, -0.122, 17.329], [-5.975, -0.364, 18.096], [-3.28, 1.842, 18.064], [-8.289, 1.216, 19.205], [-4.748, -2.823, 19.172], [-6.458, 3.094, 20.627], [-1.188, 1.324, 21.092], [-3.636, 4.06, 20.919], [-2.522, -1.437, 21.252], [-4.79, 0.667, 20.944], [-7.039, -1.306, 20.263]]}, "structure_relaxed_in_r2scan": {"lattice_angstrom": [[-1.619, 8.415, 0.0], [-6.478, -5.61, 0.0], [1.194, 4.567, 37.643]], "species": ["O", "Y", "Y", "Si", "Si", "Si", "Y", "O", "Y", "Y", "Y", "Zn", "O", "O", "O", "O", "Zn", "O", "Zn", "Zn", "Zn", "Y", "Zn", "O", "O", "O", "O", "O", "O", "O", "Zn", "Zn", "Zn", "Zn", "Zn", "Zn", "Zn", "O", "O", "O", "O", "O", "O", "O", "Zn", "Zn", "Zn", "Zn", "Zn", "Zn", "Zn", "O", "O", "O", "O", "O", "O", "O", "Zn", "Zn", "Zn", "Zn", "Zn", "Zn", "Zn", "O", "O", "O", "O", "O", "O", "O", "Zn", "Zn", "Zn", "Zn", "Zn", "Zn", "Zn", "O", "O", "O", "O", "O", "O", "O", "Zn", "Zn", "Zn", "Zn", "Zn", "Zn", "Zn", "O", "O", "O", "O", "O", "O", "O", "Zn", "Zn", "Zn", "Zn", "Zn", "Zn", "Zn", "Zn", "Zn", "Zn", "Zn", "Zn", "O", "Zn", "Zn", "O", "Y", "O", "O", "Y", "O", "Y", "O", "O", "Y", "O", "Y", "Y", "O", "O", "O", "O", "Si", "Y", "Y", "Y", "Si", "Si", "Si", "Y", "Y", "Y", "Y", "Si", "Si", "Y", "Si", "O", "Y", "Y", "Si", "Y", "Y", "Si", "Y", "Si"], "cartesian_positions_angstrom": [[-4.389, -2.54, -16.347], [-7.835, 1.384, -15.24], [-2.592, 2.136, -15.135], [-5.144, 1.036, -14.314], [-2.846, 4.834, -14.074], [-0.385, 0.998, -13.828], [-5.567, 4.039, -13.295], [-4.502, -2.254, -13.069], [-2.852, -0.905, -12.902], [-6.496, -1.565, -12.876], [-7.485, 1.843, -11.683], [-3.071, 4.752, -11.707], [-3.013, 6.74, -11.491], [-5.533, 2.929, -11.26], [-6.381, -0.011, -11.027], [-3.563, -0.194, -10.874], [-4.793, -1.648, -10.205], [-0.159, 0.293, -10.121], [-5.078, 4.626, -10.163], [-1.318, 4.272, -10.084], [-6.383, -3.478, -10.045], [-4.792, 1.33, -9.909], [-1.882, -0.589, -9.932], [-4.844, -0.837, -8.287], [-3.348, 1.843, -8.204], [-6.313, 1.796, -8.236], [-1.607, 4.656, -8.178], [-4.906, 4.63, -8.148], [-1.668, -0.96, -8.055], [-6.486, -3.645, -7.998], [-7.997, 2.801, -7.803], [-3.253, 5.561, -7.572], [-1.718, 2.758, -7.534], [-4.852, -2.726, -7.493], [-6.508, -0.018, -7.494], [-3.244, 0.008, -7.418], [-4.884, 2.849, -7.35], [-4.849, -2.781, -5.531], [-6.482, -0.008, -5.539], [-3.239, -0.005, -5.486], [-4.865, 2.811, -5.44], [0.022, -0.011, -5.661], [-1.642, 2.795, -5.548], [-3.232, 5.598, -5.574], [-6.48, -3.775, -4.96], [-1.63, 4.657, -4.907], [-4.871, -0.929, -4.879], [-6.525, 1.87, -4.903], [-1.563, -0.936, -4.941], [-3.23, 1.867, -4.874], [-4.85, 4.714, -4.888], [-6.478, -3.74, -2.929], [-1.619, 4.675, -2.929], [-4.858, -0.935, -2.929], [-6.478, 1.87, -2.929], [-1.619, -0.935, -2.929], [-3.239, 1.87, -2.929], [-4.858, 4.675, -2.929], [-4.858, -2.805, -2.296], [-6.478, 0.0, -2.296], [-3.239, 0.0, -2.296], [-4.858, 2.805, -2.296], [0.0, 0.0, -2.296], [-1.619, 2.805, -2.296], [-3.239, 5.61, -2.296], [-4.858, -2.805, -0.316], [-6.478, 0.0, -0.316], [-3.239, 0.0, -0.316], [-4.858, 2.805, -0.316], [0.0, 0.0, -0.316], [-1.619, 2.805, -0.316], [-3.239, 5.61, -0.316], [-6.478, -3.74, 0.316], [-1.619, 4.675, 0.316], [-4.858, -0.935, 0.316], [-6.478, 1.87, 0.316], [-1.619, -0.935, 0.316], [-3.239, 1.87, 0.316], [-4.858, 4.675, 0.316], [-6.478, -3.74, 2.296], [-1.619, 4.675, 2.296], [-4.858, -0.935, 2.296], [-6.478, 1.87, 2.296], [-1.619, -0.935, 2.296], [-3.239, 1.87, 2.296], [-4.858, 4.675, 2.296], [-4.858, -2.805, 2.929], [-6.478, 0.0, 2.929], [-3.239, 0.0, 2.929], [-4.858, 2.805, 2.929], [0.0, 0.0, 2.929], [-1.619, 2.805, 2.929], [-3.239, 5.61, 2.929], [-4.819, -2.732, 4.898], [-6.481, 0.033, 4.979], [-3.216, -0.023, 4.928], [-4.839, 2.842, 4.86], [-0.022, 0.016, 4.951], [-1.649, 2.781, 4.87], [-3.231, 5.541, 4.897], [-6.421, -3.638, 5.408], [-1.63, 4.639, 5.663], [-4.829, -0.912, 5.667], [-6.415, 1.923, 5.534], [-1.686, -1.04, 5.626], [-3.299, 1.859, 5.682], [-4.838, 4.699, 5.776], [-0.334, 0.358, 7.322], [-4.301, -4.803, 7.672], [-4.39, 1.278, 7.878], [-2.561, 6.165, 7.803], [-8.049, -2.982, 7.468], [-4.891, -0.852, 7.702], [-6.85, -0.695, 7.969], [-6.957, 1.608, 8.807], [-3.764, 1.449, 9.706], [-3.84, -2.078, 9.228], [-3.385, 5.686, 9.521], [-5.763, 4.205, 9.66], [-1.696, 1.001, 10.002], [-7.899, -2.448, 9.817], [-3.69, 3.538, 10.197], [-7.978, 2.49, 10.298], [-2.854, -0.785, 10.952], [-2.548, 6.537, 11.51], [-4.824, -2.308, 11.456], [-6.758, 3.797, 11.582], [-7.086, -1.733, 11.793], [-6.944, 0.466, 11.996], [-2.774, 4.428, 11.991], [-7.29, -4.05, 12.069], [-4.919, 2.878, 12.346], [-3.916, -1.053, 12.241], [-5.484, 1.011, 13.362], [-3.769, 4.057, 13.914], [-1.274, 1.204, 14.145], [-2.572, -1.46, 14.192], [-6.713, 3.223, 14.966], [-7.439, -1.66, 14.733], [-8.194, 0.829, 15.8], [-4.924, -2.415, 15.724], [-1.732, 3.31, 17.524], [-5.227, 2.619, 17.496], [-3.939, 5.335, 17.516], [-6.44, -4.829, 17.026], [-2.944, -0.03, 17.276], [-5.989, -0.339, 17.97], [-3.251, 1.883, 18.133], [-8.31, 1.245, 19.106], [-4.744, -2.819, 19.085], [-6.478, 3.103, 20.584], [-1.251, 1.332, 20.941], [-3.644, 4.05, 20.818], [-2.532, -1.457, 21.115], [-4.771, 0.671, 20.801], [-7.051, -1.308, 20.201]]}}], "notes_on_the_results": {"notes": ["in cell 1 one or more of the contact's atoms have at least four O neighbours, as in their oxide, which the mixed layer's thickness can miss; the barrier is that of this reacted interface", "in cell 1 the two interfaces together hold much more O than the semiconductor's formula gives, as the search could add and remove atoms; a real contact with less O to draw on could have another barrier", "at electron barriers under 0.37 eV the Fermi level is inside r²SCAN's own conduction band, whose electrons may hold the barrier up", "in its cell the two crystals have mixed, so the interface isn't abrupt: the barrier there is that of the mixed layer found, and not of the contact's own crystal and face, and the interface energy includes the heat of that reaction, as far as this thin cell and short search let it go", "the search could add or remove atoms at the chemical potentials given, as if from a reservoir, and the interface energy includes what that gained; had the two crystals been their only source, with pure elements left over, the same cells would give −2.70 J/m², or less if those elements reacted in turn"]}, "run_times": ["structure search with the learned potential PET-MAD (156 atoms): 985 s on 16 vCPUs (AMD EPYC).", "r²SCAN relaxation in our DFT code (156 atoms): 136 s on 16 vCPUs (AMD EPYC).", "r²SCAN single point in our DFT code (156 atoms): 541 s on 16 vCPUs (AMD EPYC)."]}